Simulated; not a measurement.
{"formula": "YCu4In", "space_group": "F-43m", "property": "Seebeck coefficient against doping and temperature", "of": {"carriers": "holes"}, "method": {"name": "Boltzmann equation at a constant relaxation time, on r²SCAN's bands with spin–orbit coupling", "program": "The DFT code and BoltzTraP2 26.3.1", "known_error": "In our tests on six undoped semimetals at 300 K, it had the wrong sign in four, and missed the measured coefficients by 9 to 177 μV/K. In later tests with the DFT code on ScAs and WSi₂, whose bands overlap by over 1 eV, it had the right signs, and missed their small coefficients by up to 7 μV/K. Our only test on a doped crystal whose bands overlap by over 0.1 eV in r²SCAN was Cu₃SbSe₄, which is really a semiconductor, and there it missed measured coefficients by up to 340 μV/K."}, "notes": ["BoltzTraP2 interpolated the bands from 568 k-points that symmetry leaves distinct, and misses further points near the edges by about 1 meV.", "Each mass is that of one parabolic band with as many holes and the same conductivity or Seebeck coefficient. Those are of the holes alone, and count the undoped crystal's own among them.", "While one sign of carrier conducts, the coefficient depends on how the relaxation time changes with energy, and not on its length. The second set of values has scattering in proportion to the density of states, which in doped crystals missed measurements by more, nearly always falling short, and sometimes had the wrong sign. Among undoped semimetals it had the measured sign in CoSi, NbP, NbAs, TaAs and ScAs, but on r²SCAN's bands not in Fe₂VAl.", "Doping only moves the Fermi level in the static crystal's bands, which is crude at 10²¹ per cm³. Phonon drag and polarons are left out, and whether the crystal can be so doped or so heated isn't calculated."], "caution": "Some of these results are doubtful; see the notes after them.", "structure": {"cell": {"a": 7.178}, "sites": [["Y", "4a", 0, 0, 0], ["Cu", "16e", 0.6246, 0.6246, 0.6246], ["In", "4c", 0.25, 0.25, 0.25]], "relaxed_in": "r²SCAN", "starting_structure": "a calculated one from the Materials Project"}, "values": {"net_doping_per_cm3": [1e+18, 1e+19, 1e+20, 1e+21], "seebeck_coefficient_microvolt_per_K": {"300 K": [13, 17, 46, 57], "600 K": [9, 13, 50, 110], "900 K": [6, 9, 40, 135]}, "seebeck_coefficient_with_scattering_by_density_of_states_microvolt_per_K": {"300 K": [-95, -96, -89, 17], "600 K": [-73, -75, -89, -17], "900 K": [-53, -54, -66, -64]}, "conductivity_over_relaxation_time_1e18_per_ohm_m_s": {"300 K": [17, 17, 19, 62], "600 K": [23, 23, 24, 62], "900 K": [32, 31, 32, 63]}, "undoped_seebeck_coefficient_microvolt_per_K": {"300 K": 13, "600 K": 9, "900 K": 5}, "undoped_seebeck_coefficient_with_scattering_by_density_of_states_microvolt_per_K": {"300 K": -94, "600 K": -73, "900 K": -53}, "undoped_conductivity_over_relaxation_time_1e18_per_ohm_m_s": {"300 K": 17, "600 K": 23, "900 K": 32}, "undoped_carriers_of_each_sign_per_cm3": {"300 K": 6.3e+19, "600 K": 9.6e+19, "900 K": 1.6e+20}, "fermi_level_below_the_valence_band_top_eV": {"300 K": [0.01, 0.02, 0.05, 0.19], "600 K": [-0.02, -0.02, 0.02, 0.17], "900 K": [-0.05, -0.05, -0.02, 0.13]}, "conductivity_mass_in_electron_masses": {"300 K": [0.41, 0.41, 0.41, 0.46], "600 K": [0.44, 0.44, 0.44, 0.48], "900 K": [0.48, 0.48, 0.48, 0.51]}, "seebeck_mass_in_electron_masses": {"300 K": [1.7, 1.7, 1.7, 2.1], "600 K": [1.9, 1.9, 2.0, 2.4], "900 K": [2.2, 2.2, 2.3, 2.5]}, "highest_power_factor_over_relaxation_time_1e10_W_per_m_K2_s": {"300 K": 20, "600 K": 75, "900 K": 110}, "doping_at_that_power_factor_per_cm3": {"300 K": 1e+21, "600 K": 1e+21, "900 K": 1e+21}, "seebeck_coefficient_at_that_power_factor_microvolt_per_K": {"300 K": 57, "600 K": 110, "900 K": 135}, "overlap_of_these_bands_eV": 0.18}, "ground_state": {"method": "r²SCAN", "program": "dft", "energy_above_hull_meV_per_atom": 0, "magnetic_order": "none"}, "notes_on_the_results": {"notes": ["The undoped crystal's own electrons and holes change the coefficient by 10 μV/K or more up to 10²⁰ per cm³ at 300 K, up to 10²¹ at 600 K and up to 10²¹ at 900 K, and the second set's often at heavier doping and lower temperature too. Those values hang on the overlap, and on giving electrons and holes the same relaxation time. r²SCAN can close a real gap. HSE06 gives these bands no gap.", "The bands have an overlap of 0.18 eV, against an overlap of 0.19 eV without spin–orbit coupling. A narrow gap or an overlap can change much with the method, and these results with it.", "Within 0.3 eV of their top, the valence bands have maxima at W (6 valleys), at a point near k = (0.39, 0.39, 0) (12 valleys, with one spin, 0.27 eV lower) and at a point near k = (0.39, 0.39, 0) (12 valleys, with one spin, 0.30 eV lower). Here k is in the reciprocal axes of the conventional cell. Valleys with a barrier of under 15 meV between them count as one. Where the coupling parts the spins, a valley that is named for a point may lie beside it.", "If the real crystal has a gap, even HSE06 may leave it too narrow or closed, since the structure was relaxed without one, which can move the bonds that set it.", "The undoped values hang on the overlap, and the coefficient above all on the assumption that electrons and holes have the same relaxation time. At 300, 600 and 900 K the two sets disagree even in its sign, so the bands alone don't settle it.", "The highest power factor is sought among the dopings of 10¹⁷ to 10²¹ per cm³ that give the coefficient the carriers' own sign, and leave the Fermi level within 0.5 eV of the overlap. At 300, 600 and 900 K it is still rising at one of those limits. At 300 K its coefficient is under 100 μV/K in size, so the carriers' own conduction of heat would leave a poor thermoelectric.", "The remaining notes are on the crystal's structure and ground state.", "The ground state's bands, in r²SCAN, touch or overlap only slightly, and that functional can close a real gap."]}, "run_times": {"this_property": ["r²SCAN+SOC single point with band energies (6 atoms, 8×8×8 k-mesh, bands at 22 k-points): 41 s on 4 vCPUs (AMD EPYC).", "r²SCAN+SOC single point with band energies, 3 runs (6 atoms, 8×8×8 k-mesh): from 20 s (bands at 135 k-points) to 29 s (bands at 201 k-points) on 16 vCPUs (AMD EPYC), summing to 75 s.", "BoltzTraP2, band interpolation and Boltzmann transport (6 atoms, 10 bands, 568 irreducible k-points): 28 s on 4 vCPUs (Intel Xeon).", "BoltzTraP2, band interpolation and search for valleys (6 atoms, 10 bands, 568 irreducible k-points): 26 s on 4 vCPUs (Intel Xeon).", "Together these used 26 vCPU-minutes."]}}